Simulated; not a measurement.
{"formula": "Y6Co2Ag", "space_group": "Immm", "property": "altermagnetism and spin splitting", "method": {"name": "r²SCAN", "program": "dft", "known_error": "Its classing of a given order agreed with a second analysis for all 137 antiferromagnets in our tests, so it is as sure as the calculated order and structure."}, "notes": ["These values belong to the calculated collinear order, which may well not be the real one, and another order would have others.", "The remaining notes are on the crystal's structure and ground state.", "r²SCAN puts the magnetic metals Cr, Fe and Co too low in energy beside many of their compounds, so one that has been made can seem unstable, most of all where that element is among its competing phases.", "r²SCAN can give a metal moments that are too large, or that the real one lacks, and can choose the wrong order."], "structure": {"cell": {"a": 9.334, "b": 9.658, "c": 9.997}, "sites": [["Y", "8l", 0, 0.3068, 0.2409], ["Y", "8m", 0.184, 0, 0.1717], ["Y", "8n", 0.2806, 0.321, 0], ["Co", "4g", 0, 0.1668, 0], ["Co", "4i", 0, 0, 0.391], ["Ag", "2b", 0, 0.5, 0.5], ["Ag", "2d", 0.5, 0, 0.5]], "relaxed_in": "r²SCAN", "starting_structure": "a calculated one from the Alexandria database"}, "values": {"is_altermagnet": false, "largest_spin_moment_within_a_sphere_μB": 1.11}, "ground_state": {"method": "r²SCAN", "program": "dft", "energy_above_hull_meV_per_atom": 23, "magnetic_order": "antiferromagnetic"}, "notes_on_the_results": {"notes": ["In the calculated order, spins are parallel out to 4.23 Å, and opposed in all of the Co1–Co2 pairs at 5.77 Å and in none at 6.30 Å. An element's sites are numbered as they come in the structure. The real crystal's pattern can be another.", "It isn't an altermagnet, since a translation takes one spin's atoms to the other's, which makes the two spins' bands the same at every k-point. None of the orders that were searched is one."]}}